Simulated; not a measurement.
{"formula": "MgWPt6", "space_group": "P4/mmm", "property": "plasma frequency and Fermi velocity", "method": {"name": "r²SCAN", "program": "The DFT code and BoltzTraP2 26.3.1", "known_error": "In our tests on 28 metals, its plasma frequencies missed the measured ones by 13% in the median and were mostly too high, most of all in the magnets Fe and FeSn, at 1.7 and 2.6 times the measured."}, "notes": ["BoltzTraP2 interpolated the bands from 1377 irreducible k-points. The sums over the Fermi surface are at 300 K, without spin–orbit coupling. The plasma frequency is Drude's, unscreened. All electrons are taken to have one mean free path λ, which isn't calculated. Correlations that make electrons heavier are left out.", "These are the figures of the magnetic order that is given, and can change much with that order."], "caution": "The crystal's structure or ground state is in some doubt; see the notes after the results.", "structure": {"cell": {"a": 3.942, "c": 7.853}, "sites": [["Mg", "1a", 0, 0, 0], ["W", "1b", 0, 0, 0.5], ["Pt", "1c", 0.5, 0.5, 0], ["Pt", "1d", 0.5, 0.5, 0.5], ["Pt", "4i", 0, 0.5, 0.2582]], "relaxed_in": "r²SCAN", "starting_structure": "a calculated one from the Open Quantum Materials Database"}, "values": {"plasma_frequency_eV": 2.72, "rms_fermi_velocity_1e5_m_per_s": 2.9, "resistivity_times_mean_free_path_1e-16_ohm_m2": 22.4, "lowest_plasma_frequency_eV": 2.22, "highest_plasma_frequency_eV": 2.94, "resistivity_times_mean_free_path_along_best_axis_1e-16_ohm_m2": 18.5, "resistivity_times_mean_free_path_along_worst_axis_1e-16_ohm_m2": 38.2}, "ground_state": {"method": "r²SCAN", "program": "dft", "energy_above_hull_meV_per_atom": 0, "magnetic_order": "antiferromagnetic", "kind_of_order_is_decided_in_this_method": false}, "notes_on_the_results": {"notes": ["The plasma frequency is 2.94 eV in the ab plane and 2.22 along c, with a root mean square of 2.72. On their own k-mesh, these sums have 0.51 states per eV and atom at the Fermi level.", "The resistivity times λ is 18.5 × 10⁻¹⁶ Ω m² in the ab plane and 38.2 along c, with a harmonic mean of 22.4.", "The remaining notes are on the crystal's structure and ground state.", "The magnetic order is undecided, since the lowest states are too close to rank with confidence. DFT often gives a metal weak moments that the real one lacks, so this one's may not be real.", "The moments vanish in a run with spin–orbit coupling, so the magnetic order that is given may exist only without it."]}, "run_times": {"this_property": ["r²SCAN single point with band energies, 13 runs (16 atoms, 392 k-points, spin-polarised): from 35 s (bands at 44 k-points) to 89 s (bands at 320 k-points) on 16 vCPUs (AMD EPYC), summing to 15 min.", "BoltzTraP2, band interpolation and Boltzmann transport, 5 runs (16 atoms, 24 bands): from 5 s (44 irreducible k-points) to 21 s (1,377 irreducible k-points) on 4 vCPUs (Intel Xeon), summing to 53 s.", "Together these used 4.1 vCPU-hours."]}}